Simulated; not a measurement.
{"formula": "Y3Au2Sn4", "space_group": "C2/m", "property": "optical response and colour of a metal", "method": {"name": "r²SCAN", "program": "dft", "known_error": "In our tests on 21 metals, its reflectance near 633 nm missed the measured one by 4 percentage points in the median, but by 19 to 28 in copper, TiN and AuAl₂, and in an earlier test by 38 in VN."}, "notes": ["The spectrum is that of independent particles, without local fields or spin–orbit coupling. The free electrons' damping isn't calculated, but taken as 0.1 eV. The transitions between bands are smeared by 0.1 eV, and their lifetimes, which would smooth peaks and dips, are left out.", "A reflectance is a flat surface's at normal incidence, and the colour is that of its mirror reflection in daylight. They and ε are means over polarisations. The film is free-standing and has that mean ε, and the sunlight is AM1.5G. The sphere is far smaller than the wavelength, and a value for a range is a mean over photon energy. The dip is the lowest clear local minimum from 390 to 750 nm, and its place is only rough.", "r²SCAN puts the filled d bands of Au too high, so any transitions from them begin too low, in a true metal by some tenths of an eV.", "The lowest plasmon is taken as the first energy at which ε₁ rises through zero with an ε₂ under 2, or under 5 if that zero is sharp. The strongest peak of energy loss can lie far higher. Over 8 eV ε₁ often grazes zero, so the plasmon can be many eV wide, and another zero could have counted. Its energy hasn't been tested against measurement."], "caution": "The crystal's structure or ground state is in some doubt; see the notes after the results.", "values": {"unscreened_plasma_energy_of_free_electrons_eV": 3.28, "least_unscreened_plasma_energy_over_polarisations_eV": 2.84, "polarisation_of_plasmon_and_onset": "in the direction in which the crystal conducts best", "lowest_plasmon_eV": 13.04, "interband_onset_eV": null, "reflectance_percent": {"450 nm": 48, "550 nm": 47, "633 nm": 47, "650 nm": 46}, "permittivity_at_633_nm": {"ε1": 5.6, "ε2": 17}, "dip_in_reflectance": {"wavelength_nm": 670, "reflectance_percent": 46}, "interband_ε2": {"0.5 eV": 46, "0.75 eV": 41, "1 eV": 31, "1.25 eV": 21, "1.5 eV": 18, "2 eV": 17, "3 eV": 16, "5 eV": 7.8}, "colour_CIELAB": {"L*": 74, "a*": 0, "b*": 0, "C*": 0}, "sunlight_absorbed_by_an_opaque_piece_percent": 47, "daylight_through_a_10_nm_film_percent": 26, "width_of_hyperbolic_range_eV": 0.0, "absorption_of_a_small_sphere_in_water_um2_per_um3": {"400 to 700 nm": 14, "700 to 1350 nm": 6.9}, "mean_interband_ε2_from_800_to_2500_nm": 30}, "structure": {"cell": {"a": 11.519, "b": 4.588, "c": 8.942, "beta": 104.34}, "sites": [["Y", "2a", 0, 0, 0], ["Y", "4i", 0.3271, 0, 0.3423], ["Au", "4i", 0.3562, 0, 0.6852], ["Sn", "4i", 0.0347, 0, 0.36], ["Sn", "4i", 0.3101, 0, 0.9651]], "relaxed_in": "r²SCAN", "starting_structure": "a guess, made by putting other elements into a known structure and scaling its cell"}, "ground_state": {"method": "r²SCAN", "program": "dft", "energy_above_hull_meV_per_atom": 170, "magnetic_order": "none"}, "notes_on_the_results": {"notes": ["The free electrons' plasma energy is 3.28 eV (3.6 nearly perpendicular to the ab plane, 3.4 along b and 2.8 at 3° from a). The plasmon is given for light polarised in the direction in which the crystal conducts best. That polarisation's ε₁ first rises through zero at 1.15 eV, but with an ε₂ of 17 that is too damped to count as a plasmon. The lowest zero that is sharp, or has little loss, is the plasmon at 13.04 eV.", "For light polarised in the direction in which the crystal conducts best, the ε₂ of the transitions between bands is already over 1 at 0.3 eV, the lowest energy that is looked at, so no onset is given. A clear window, in which it stays under 1 just above the plasmon, is looked for only where the plasmon lies under 5 eV.", "At 633 nm, depending on the polarisation, the reflectance runs from 43 to 49%, a contrast of 6 points.", "The absorption of a small sphere of it in water has no strong, clear peak between 0.5 and 5 eV, but rises to 65 μm² per μm³ by 5 eV. The sphere's plasmon needs ε₁ near −3.5 and a small ε₂.", "From 3.16 eV to 4.02 eV, ε₁ is negative for one polarisation and positive for another, and that is the widest of several such stretches. But to count as hyperbolic it has to be larger in size than ε₂ in both, and no such range is 0.05 eV wide. Within that stretch it comes nearest at 3.30 eV, where ε is −1.6 + 17i at 7° from c and 1.1 + 12i nearly perpendicular to the bc plane.", "The remaining notes are on the crystal's structure and ground state.", "The crystal's relaxation moved far from the starting structure.", "Started from a learned potential's guess instead, DFT relaxes the crystal into another form, with space group C2/m and 25.00 Å³ per atom, which is 12 meV per atom lower, and which the energy above the hull doesn't count."]}, "run_times": {"this_property": ["r²SCAN single point with independent-particle optics (9 atoms, 288 k-points, 144-point k-mesh for the optics, 144 bands, k·p interpolation between the k-points): 2.5 min on 4 vCPUs (AMD EPYC)."]}}